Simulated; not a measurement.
{"formula": "MgGa2TiO6", "space_group": "R3", "property": "electronic permittivity and Born charges", "method": {"name": "HSE06 perturbation theory, with the ions held, on the structure from r²SCAN", "program": "dft", "known_error": "In our tests of HSE06 on 19 crystals without moments, the electronic permittivity was typically 2% from the measured one, and at worst 35% too low."}, "notes": ["The indices and the reflectance, at normal incidence, hold well below the gap and above the vibrations, and the polarisability is by Clausius and Mossotti's relation. A single permittivity is a mean over directions, and the single index and the reflectance follow from the mean electronic permittivity. The principal indices are listed lowest first, and the birefringence is their spread.", "Tensors have x along a and y in the plane of a and b, and a Born tensor is that of the atom at its site's listed position, with a row for each direction of the field. An element's sites are numbered in the structure's order.", "The structure's stability wasn't tested in HSE06.", "The remaining notes are on the crystal's structure and ground state.", "In a wide-gap oxide of Ti, V, Nb, Ta, Mo or W, the gap in r²SCAN is typically 0 to 15% below the measured edge of absorption, by our tests."], "values": {"electronic_permittivity": 4.11, "refractive_index": 2.03, "principal_refractive_indices": [1.986, 2.049, 2.049], "birefringence": 0.063, "reflectance_below_the_gap": 0.115, "electronic_polarisability_Å3_per_formula_unit": 12.1, "electronic_permittivity_tensor": [[4.2, 0, 0], [0, 4.2, 0], [0, 0, 3.94]], "born_charges_e": [{"site": "Mg", "mean": 2.3, "tensor": [[2.27, 0.25, 0], [-0.25, 2.27, 0], [0, 0, 2.37]]}, {"site": "Ga1", "mean": 3.25, "tensor": [[3.58, -0.13, 0], [0.13, 3.58, 0], [0, 0, 2.58]]}, {"site": "Ga2", "mean": 3.5, "tensor": [[3.22, -0.25, 0], [0.25, 3.22, 0], [0, 0, 4.04]]}, {"site": "Ti", "mean": 4.91, "tensor": [[5.21, 0.26, 0], [-0.26, 5.21, 0], [0, 0, 4.3]]}, {"site": "O1", "mean": -2.43, "tensor": [[-2.26, -0.58, -0.67], [-0.48, -2.9, -0.47], [-0.77, -0.53, -2.13]]}, {"site": "O2", "mean": -2.22, "tensor": [[-2.57, 0.26, 0.21], [0.25, -1.78, 0.22], [0.17, 0.33, -2.3]]}]}, "structure": {"cell": {"a": 5.025, "c": 13.615}, "sites": [["Mg", "3a", 0, 0, 0], ["Ga", "3a", 0, 0, 0.2144], ["Ga", "3a", 0, 0, 0.7078], ["Ti", "3a", 0, 0, 0.5004], ["O", "9b", 0.002, 0.315, 0.1079], ["O", "9b", 0.0445, 0.6803, 0.2713]], "relaxed_in": "r²SCAN", "starting_structure": "a calculated one from the Alexandria database"}, "ground_state": {"method": "r²SCAN", "program": "dft", "energy_above_hull_meV_per_atom": 55, "magnetic_order": "none"}, "run_times": {"this_property": ["HSE06 single point (10 atoms, 3×3×3 k-mesh): 9 s on 16 vCPUs (Intel Xeon).", "HSE06 DFPT permittivity and Born charges with their ground state (10 atoms, 3×3×3 k-mesh, further k-points of its own for the field's response): 16 s on 16 vCPUs (AMD EPYC).", "Together these used 6.7 vCPU-minutes."]}}